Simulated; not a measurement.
{"formula": "Nb2W3Mo6", "space_group": "C2/m", "property": "plasma frequency and Fermi velocity", "method": {"name": "r²SCAN", "program": "The DFT code and BoltzTraP2 26.3.1", "known_error": "In our tests on 28 metals, its plasma frequencies missed the measured ones by 13% in the median and were mostly too high, most of all in the magnets Fe and FeSn, at 1.7 and 2.6 times the measured."}, "notes": ["BoltzTraP2 interpolated the bands from 13616 irreducible k-points. The sums over the Fermi surface are at 300 K, without spin–orbit coupling. The plasma frequency is Drude's, unscreened. All electrons are taken to have one mean free path λ, which isn't calculated. Correlations that make electrons heavier are left out."], "values": {"plasma_frequency_eV": 6.83, "rms_fermi_velocity_1e5_m_per_s": 7.78, "resistivity_times_mean_free_path_1e-16_ohm_m2": 8.68, "lowest_plasma_frequency_eV": 6.38, "highest_plasma_frequency_eV": 7.21, "resistivity_times_mean_free_path_along_best_axis_1e-16_ohm_m2": 7.49, "resistivity_times_mean_free_path_along_worst_axis_1e-16_ohm_m2": 10.5}, "structure": {"cell": {"a": 28.601, "b": 4.496, "c": 2.756, "beta": 93.67}, "sites": [["Nb", "4i", 0.4529, 0, 0.6366], ["W", "2a", 0, 0, 0], ["W", "4i", 0.1829, 0, 0.4552], ["Mo", "4i", 0.093, 0, 0.7284], ["Mo", "4i", 0.2726, 0, 0.1806], ["Mo", "4i", 0.3619, 0, 0.9151]], "relaxed_in": "r²SCAN", "starting_structure": "a calculated one from the Alexandria database"}, "ground_state": {"method": "r²SCAN", "program": "dft", "energy_above_hull_meV_per_atom": 42, "magnetic_order": "none"}, "notes_on_the_results": {"notes": ["The plasma frequency is 7.21 eV along c, 6.89 along b and 6.38 normal to the bc plane, with a root mean square of 6.83. On their own k-mesh, these sums have 0.47 states per eV and atom at the Fermi level.", "The resistivity times λ is 7.49 × 10⁻¹⁶ Ω m² along c, 8.58 along b and 10.5 normal to the bc plane, with a harmonic mean of 8.68."]}, "run_times": {"this_property": ["r²SCAN single point with band energies, 30 runs (11 atoms, 240 k-points): from 15 s (bands at 124 k-points) to 38 s (bands at 1,048 k-points) on 16 vCPUs, summing to 15 min.", "BoltzTraP2, band interpolation and Boltzmann transport, 4 runs (11 atoms): from 11 s (9 bands, 124 irreducible k-points) to 49 s (10 bands, 2,463 irreducible k-points) on 4 vCPUs (AMD EPYC), summing to 96 s.", "BoltzTraP2, band interpolation and Boltzmann transport, 2 runs (11 atoms): 1.8 min (9 bands, 6,656 irreducible k-points) and 11 min (10 bands, 13,616 irreducible k-points) on 32 vCPUs (AMD EPYC).", "Together these used 11 vCPU-hours."]}}